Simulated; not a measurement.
{"formula": "CdMoTeO6", "space_group": "P-42_1m", "property": "point defect", "of": {"defect": "Mo on Te's site"}, "method": {"name": "HSE06 supercell at one k-point, with the atoms held where r²SCAN+rVV10 left them after a search in PBEsol, and corrected for its size", "program": "VASP 6.6.1, with our DFT code for the band gap and the permittivities, and pydefect 0.10.1 for the correction"}, "notes": ["Charges from +2 to −2 were calculated, in a supercell of 72 atoms whose images lie 10.5 Å apart. There, at one mean-value k-point, away from Γ, VASP relaxed 28 defect structures with PBEsol, and then, with r²SCAN+rVV10, the best at each charge that the defect held. A relaxation stops, often at its first step in the second functional, once it is predicted to gain under 4 meV more in the first or 8 meV in the second, and that gain is counted. One that runs out of steps may have up to 50 meV left. The size correction (after Kumagai and Oba) uses a static permittivity of 8 to 31 by axis.", "Where Mo has a partly filled d or f shell, its levels are less sure, since its structures and spins come from semilocal functionals, and a hybrid too can misplace such a shell.", "Each charge's spin was chosen at a k-point that splits degenerate levels, and in PBEsol unless another came close there, so a higher one may be the true one. Only the nearest neighbours are listed, so longer bonds may be left out.", "In such a compound of Mo, HSE06's gap may be too wide as well as too narrow, and the levels' depths err with it.", "The remaining notes are on the crystal's structure and ground state.", "In a wide-gap oxide of Ti, V, Nb, Ta, Mo or W, the gap in r²SCAN+rVV10 is typically 0 to 15% below the measured edge of absorption, by our tests."], "caution": "Some of these results are doubtful; see the notes after them.", "values": {"host_band_gap_eV": 4.32, "stable_charges": [2, 1, 0, -1], "further_charges_may_be_stable": true, "transition_levels": [{"charges": "+2/+1", "above_valence_band_eV": 2.26, "below_conduction_band_eV": 2.07}, {"charges": "+1/0", "above_valence_band_eV": 2.89, "below_conduction_band_eV": 1.44}, {"charges": "0/-1", "above_valence_band_eV": 3.35, "below_conduction_band_eV": 0.97}]}, "structure": {"cell": {"a": 5.261, "c": 8.991}, "sites": [["Cd", "2a", 0, 0, 0], ["Mo", "2c", 0, 0.5, 0.3155], ["Te", "2c", 0, 0.5, 0.7383], ["O", "4e", 0.1821, 0.6821, 0.4321], ["O", "4e", 0.2823, 0.7823, 0.7869], ["O", "4e", 0.306, 0.806, 0.1258]], "relaxed_in": "r²SCAN+rVV10", "starting_structure": "a measured one from the Crystallography Open Database"}, "ground_state": {"method": "r²SCAN+rVV10", "program": "our DFT code", "energy_above_hull_meV_per_atom": 9, "magnetic_order": "none"}, "notes_on_the_results": {"notes": ["VASP then ran HSE06 on five of the defect's structures and on the perfect cell, with the atoms held. Those are the states that were stable in r²SCAN or might become so, with any other spin that lay lowest in PBEsol but that neither of the two could hold, and the hybrid hasn't tested any other charge. The valence-band top is the perfect cell's highest level, moved by r²SCAN's step from its k-point to the true top, and the gap of 4.3 eV is HSE06's by our DFT code. These values leave out spin–orbit coupling, which narrows the ground state's gap by 0.03 eV.", "The study in r²SCAN has these doubts. At a charge of −2, but for the move of the conduction-band bottom to HSE06's, electrons are bound hardly more deeply than in the perfect crystal, if at all, and may lie on the host. So that charge isn't counted. Whether a charge more negative than −1 is stable isn't known, since that turns on an energy that this method can't give. The hybrid ran only on its structures, so a level beside a charge of −2 isn't settled here either.", "As the Fermi level rises through the gap, the defect's charge goes from +2 to +1, then 0, then −1. (+2/+1) lies 2.26 eV above the valence-band top and 2.07 eV below the conduction-band bottom. (+1/0) lies 2.89 eV above the valence-band top and 1.44 eV below the conduction-band bottom. (0/−1) lies 3.35 eV above the valence-band top and 0.97 eV below the conduction-band bottom.", "Counting from the valence-band top, the study from r²SCAN+rVV10's energies, in the same gap, has (+2/+1) at 2.38 eV; (+1/0) at 2.94 eV; (0/−1) at 3.37 eV; (−1/−2) at 4.22 eV. Not all of that study's levels are settled.", "At a charge of +2, it has 5 O at 1.77 to 2.02 Å, where Te had 4 O at 1.89 to 2.15 Å, and lies 0.3 Å off the site, and one O atom has moved 1.3 Å towards the defect's site. At a charge of +1, with one unpaired electron and 85% of the atoms' spin on one Mo, it has 5 O at 1.79 to 2.05 Å, where Te had 4 O at 1.89 to 2.15 Å, and lies 0.3 Å off the site, and one O atom has moved 1.2 Å towards the defect's site. At a charge of 0, with two unpaired electrons and 91% of the atoms' spin on one Mo, it has 5 O at 1.87 to 2.24 Å, where Te had 4 O at 1.89 to 2.15 Å. At a charge of −1, with three unpaired electrons and 89% of the atoms' spin on one Mo, it has 6 O at 2.02 to 2.33 Å, where Te had 4 O at 1.89 to 2.15 Å.", "At a charge of +2, HSE06 leaves a force of 1.1 eV/Å, net of any in the perfect cell, on an atom, so that state might gain up to some tenths of an eV by relaxing.", "In r²SCAN another spin lay about as low at a charge of −2. The hybrid may not have been run with that spin, so such a charge may be more stable than it seems here."], "on_the_method": {"known_error": "This sort of defect wasn't checked systematically, but donors' levels deeper than 0.1 eV were 0.3 eV from measured ones on average, and anion vacancies' 0.5 eV."}}, "run_times": {"this_property": ["Our DFT code, r²SCAN single point, 2 runs (18 atoms): 18 s (36 k-points) and 24 s (150 k-points) on 4 vCPUs (AMD EPYC).", "Our DFT code, r²SCAN single point with band energies, 3 runs (18 atoms, 36 k-points): from 20 s (bands at 29 k-points) to 32 s (bands at 45 k-points) on 4 vCPUs (AMD EPYC), summing to 72 s.", "Our DFT code, HSE06 single point with band energies (18 atoms, 32 k-points, bands at 3 k-points): 69 s on 16 vCPUs (AMD EPYC).", "Our DFT code, r²SCAN single point with band energies (18 atoms, 72 k-points, bands at 4 k-points): 15 s on 4 vCPUs (AMD EPYC).", "Our DFT code, r²SCAN DFPT Γ-point phonons, permittivity and Born charges with their ground state (18 atoms, 36 k-points, further k-points of its own for the field's response): 37 s on 16 vCPUs (AMD EPYC).", "pydefect, finite-size charge corrections, 30 runs: 2 to 3 s each on 4 vCPUs, summing to 68 s.", "Its runs, timed or not, include those on the perfect crystal, and the semilocal search for the defect's structures."]}}